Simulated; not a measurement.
{"formula": "ZrS3", "space_group": "Cmcm", "property": "Seebeck coefficient against doping and temperature", "of": {"carriers": "electrons"}, "method": {"name": "Boltzmann equation at a constant relaxation time, on r²SCAN's bands with spin–orbit coupling and without rVV10", "program": "The DFT code and BoltzTraP2 26.3.1", "known_error": "In our only tests with gaps over 1 eV in r²SCAN, on three oxides and TiCoSb, whose gaps reach 2.2 eV, it fell short of all 14 measured coefficients, typically by a third. Our checks add no k-points between the lines that a note describes, so a value can occasionally be off by several times what they show, above all where many bands cross near an edge, as in a supercell."}, "notes": ["Each mass is that of one parabolic band with as many electrons and the same conductivity or Seebeck coefficient.", "While one sign of carrier conducts, the coefficient depends on how the relaxation time changes with energy, and not on its length. The second set of values has scattering in proportion to the density of states, which in doped crystals missed measurements by more, nearly always falling short, and sometimes had the wrong sign.", "Doping only moves the Fermi level in the static crystal's bands, which is crude at 10²¹ per cm³. Phonon drag and polarons are left out, and whether the crystal can be so doped or so heated isn't calculated.", "The remaining notes are on the crystal's structure and ground state.", "The gap in r²SCAN+rVV10 is typically 20 to 30% too narrow, by our tests."], "caution": "Some of these results are doubtful; see the notes after them.", "values": {"net_doping_per_cm3": [1e+18, 1e+19, 1e+20, 1e+21], "seebeck_coefficient_microvolt_per_K": {"300 K": [-506, -311, -135, -37], "600 K": [-596, -398, -207, -77], "900 K": [-648, -456, -263, -120]}, "seebeck_coefficient_with_scattering_by_density_of_states_microvolt_per_K": {"300 K": [-455, -260, -98, 12], "600 K": [-548, -351, -166, -12], "900 K": [-595, -399, -206, -40]}, "seebeck_coefficient_by_axis_microvolt_per_K": {"a": {"300 K": [-504, -308, -132, -37], "600 K": [-591, -394, -203, -95], "900 K": [-657, -464, -274, -162]}, "b": {"300 K": [-475, -278, -89, -67], "600 K": [-544, -346, -155, -93], "900 K": [-603, -409, -220, -120]}, "c": {"300 K": [-511, -315, -140, -36], "600 K": [-601, -403, -212, -71], "900 K": [-648, -457, -263, -106]}}, "conductivity_over_relaxation_time_1e18_per_ohm_m_s": {"300 K": [0.035, 0.35, 3.4, 27], "600 K": [0.033, 0.33, 3.2, 26], "900 K": [0.031, 0.3, 3.0, 26]}, "conductivity_over_relaxation_time_by_axis_1e18_per_ohm_m_s": {"a": {"300 K": [0.023, 0.23, 2.2, 15], "600 K": [0.021, 0.21, 2.0, 16], "900 K": [0.02, 0.2, 1.9, 18]}, "b": {"300 K": [0.0081, 0.079, 0.62, 2.2], "600 K": [0.0053, 0.053, 0.44, 2.3], "900 K": [0.004, 0.039, 0.35, 2.3]}, "c": {"300 K": [0.073, 0.73, 7.3, 63], "600 K": [0.071, 0.71, 7.1, 60], "900 K": [0.068, 0.68, 6.7, 57]}}, "undoped_seebeck_coefficient_microvolt_per_K": {"600 K": -505, "900 K": -335}, "undoped_seebeck_coefficient_with_scattering_by_density_of_states_microvolt_per_K": {"600 K": -944, "900 K": -638}, "undoped_seebeck_coefficient_by_axis_microvolt_per_K": {"a": {"600 K": -564, "900 K": -428}, "b": {"600 K": -837, "900 K": -457}, "c": {"600 K": -469, "900 K": -304}}, "undoped_conductivity_over_relaxation_time_1e18_per_ohm_m_s": {"600 K": 3.3e-05, "900 K": 0.0037}, "undoped_conductivity_over_relaxation_time_by_axis_1e18_per_ohm_m_s": {"a": {"600 K": 2.1e-05, "900 K": 0.0022}, "b": {"600 K": 4.5e-06, "900 K": 0.00042}, "c": {"600 K": 7.5e-05, "900 K": 0.0083}}, "undoped_carriers_of_each_sign_per_cm3": {"600 K": 740000000000000.0, "900 K": 8.6e+16}, "fermi_level_above_the_conduction_band_bottom_eV": {"300 K": [-0.09, -0.02, 0.06, 0.3], "600 K": [-0.23, -0.11, 0.03, 0.29], "900 K": [-0.4, -0.22, -0.02, 0.26]}, "conductivity_mass_in_electron_masses": {"300 K": [0.81, 0.81, 0.84, 1.1], "600 K": [0.86, 0.87, 0.89, 1.1], "900 K": [0.93, 0.93, 0.95, 1.1]}, "seebeck_mass_in_electron_masses": {"300 K": [1.1, 1.1, 1.1, 1.3], "600 K": [1.1, 1.1, 1.1, 1.3], "900 K": [1.2, 1.2, 1.2, 1.5]}, "highest_power_factor_over_relaxation_time_1e10_W_per_m_K2_s": {"300 K": 6.1, "600 K": 15, "900 K": 37}, "doping_at_that_power_factor_per_cm3": {"300 K": 1e+20, "600 K": 1e+21, "900 K": 1e+21}, "seebeck_coefficient_at_that_power_factor_microvolt_per_K": {"300 K": -137, "600 K": -77, "900 K": -120}, "with_a_coefficient_of_at_least_100_microvolt_per_K": {"highest_power_factor_over_relaxation_time_1e10_W_per_m_K2_s": {"600 K": 15}, "doping_at_that_power_factor_per_cm3": {"600 K": 2e+20}, "seebeck_coefficient_at_that_power_factor_microvolt_per_K": {"600 K": -150}}, "gap_of_these_bands_eV": 1.28}, "structure": {"cell": {"a": 5.144, "b": 18.237, "c": 3.637}, "sites": [["Zr", "4c", 0, 0.1742, 0.25], ["S", "4c", 0, 0.7233, 0.25], ["S", "8g", 0.2015, 0.9118, 0.25]], "relaxed_in": "r²SCAN+rVV10", "starting_structure": "a calculated one from the Alexandria database"}, "ground_state": {"method": "r²SCAN+rVV10", "program": "dft", "energy_above_hull_meV_per_atom": 7, "magnetic_order": "none"}, "notes_on_the_results": {"notes": ["The bands have a gap of 1.28 eV, against a gap of 1.28 eV without spin–orbit coupling.", "Within 0.3 eV of their bottom, the conduction bands have minima at the zone-boundary point k = (0, 1, 0) (one valley) and at a point near k = (0.53, 0, 0) (2 valleys, 0.28 eV higher). Here k is in the reciprocal axes of the conventional cell. Valleys with a barrier of under 15 meV between them count as one. Where two bands cross, the interpolation can make the crossing look like a valley.", "The sums count the calculated bands' states within 1.2 eV of the band edges, with BoltzTraP2's limit on the Fermi function's argument (fd._FD_XMAX) set to 60. For the second set, our script finds the mean squared velocity at each energy in bins of 0.005 meV, on up to eight randomly shifted k-meshes.", "BoltzTraP2 interpolated the bands from 773 k-points that symmetry leaves distinct, and misses further points near the edges by about 1 meV. The crystal's lattice planes lie up to 9.1 Å apart, so each k-point near a band edge was put on a line of 16 across the zone, at right angles to those planes. As a check, the sums were repeated with lines of half as many, and with a Fourier series that is smoother from one line to the next, each time with other random shifts. That changes the given tables of Seebeck coefficients and conductivities by 4% or less, with a coefficient's size taken as at least 86 μV/K and at most 500.", "The undoped values hang on the gap, and the coefficient above all on the assumption that electrons and holes have the same relaxation time. At 600 and 900 K they hold only for a perfect crystal, since a real one's defects can outnumber so few carriers. At 300 K so few carriers cross the gap that they aren't given.", "The values without an axis are for grains of all orientations side by side. It can conduct under 5% as well along b as it does at best, so the coefficient there is of little use, and a few carriers of the other sign can set it.", "The highest power factor is sought among the dopings of 10¹⁷ to 10²¹ per cm³ that give the coefficient the carriers' own sign, and leave the Fermi level within 0.5 eV of the gap. At 600 and 900 K it is still rising at one of those limits. At 600 K its coefficient is under 100 μV/K in size, so the carriers' own conduction of heat would leave a poor thermoelectric.", "The remaining notes are on the crystal's structure and ground state.", "The crystal lies 7 meV per atom above another structure of this formula, one from the Materials Project in space group P2_1/m."]}, "run_times": {"this_property": ["r²SCAN single point, 2 runs (8 atoms): 4 s (60 k-points) and 17 s (200 k-points) on 4 vCPUs.", "r²SCAN single point with band energies, 2 runs (8 atoms, 60 k-points): 6 s (bands at 4 k-points) and 22 s (bands at 83 k-points) on 4 vCPUs.", "r²SCAN+SOC single point with band energies, 3 runs (8 atoms, 60 k-points): from 8 s (bands at 51 k-points) to 18 s (bands at 127 k-points) on 16 vCPUs (AMD EPYC), summing to 34 s.", "r²SCAN+SOC single point with band energies, 3 runs (8 atoms, 60 k-points, bands at 181 k-points): 1.7 to 2.2 min each on 4 vCPUs (Intel Xeon), summing to 6.0 min.", "BoltzTraP2, band interpolation and Boltzmann transport, 3 runs (8 atoms, 11 bands): from 10 s (425 irreducible k-points) to 13 s (773 irreducible k-points) on 4 vCPUs (AMD EPYC), summing to 34 s.", "BoltzTraP2, band interpolation and search for valleys (8 atoms, 11 bands, 236 irreducible k-points): 3 s on 4 vCPUs (Intel Xeon).", "Together these used 39 vCPU-minutes."]}}